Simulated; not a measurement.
{"material": "amorphous SiO₂/largely crystalline HfO₂ with an oxide layer of 50% B and 50% Sc, at 10.9×10¹⁴ cations/cm²", "family": "thinner and thicker dipole layers between amorphous silica and largely crystalline hafnia", "design": {"dopant": "Sc", "codopant": "B", "share": 50, "cations": 12}, "added_cations_1e14_per_cm2": {"B": 5.44, "Sc": 5.44}, "method": "Learned potentials made this structure. NEP89 quenched the two films, and PET-MAD relaxed them, and then, with every mass set to 25 u, melted the middle of the stack at 5000 K, held it at 3200 K for 4.5 ps, cooled it to 1400 K in 9 ps and then to 100 K, and relaxed it. r²SCAN at 500 eV (PAW, Γ point, dipole correction) then relaxed it for up to 12 steps, towards 0.12 eV/Å. Atoms tagged 0 stayed where the potentials put them, and those tagged 2 moved as one body. The undoped stacks' and crystalline oxides' values were calculated beforehand in the DFT code, with the same PAW files. A threshold shift is the vacuum step of a blank, which is the same stack with a layer of HfO₂, less this stack's. The blank's layer has as many cations as this one. What HSE06 adds to the blank is taken from a blank with eight. No cell was tested for whether bonds still join the silica to the hafnia.", "check_against_measurements": "At this dose the method failed its check. With La, Al and Y, mean shifts from the blank were 0.37 V off, where predicting no shift gives 0.29, though the three came out in the measured order. From the stack with no layer, which wasn't the check's zero, they were 0.20 V off. The measured values were interpolated or scaled from other doses, and the other elements and quantities are unchecked at this one. No measured shift was compared for B. Measured with Sc alone, in other stacks: −0.05 V for a whole film of its oxide, with fixed charge taken out (Adachi et al., ECS Transactions 11(4), 157, 2007).", "limits": "There is no silicon channel, gate metal or fixed charge, and the layer was put at the interface by hand. The potentials have no explicit long-range electrostatics. PET-MAD's energies favour large dipoles more than r²SCAN's do, so it probably exaggerates differences between layers. The slab's free faces can set its gap. The melt's height is fixed by an assumed volume for each oxide, which the added thickness mostly repeats.", "note": "This is one small glass. Its step scatters from glass to glass by 0.6 to 1.2 V, depending on the layer, so only the mean of many is a prediction. A state's shares are as the DFT code divides it among the atoms, and another division would give other shares.", "zero_of_the_shifts": "The blank only adds HfO₂ to HfO₂, which should shift nothing, yet its vacuum step lies 0.41 ± 0.05 V from that of the stack with no layer, for an unknown cause. So the zero of these shifts is unsure by about that much, and those from the blank were mostly more negative than the measured ones. This layer's mean shift is negative from the blank and positive from the stack with no layer, so the calculation doesn't show which way it moves a threshold.", "threshold_shift_of_all_cells_V": {"mean": -0.246, "standard_error": 0.081, "cells": 127, "mean_from_the_stack_with_no_layer": 0.161}, "r2SCAN": {"vacuum_step_hafnia_less_silica_eV": -0.833, "slab_gap_eV": 4.097, "highest_filled_state_shares": {"O": 0.93, "Si": 0.0, "Hf": 0.03, "Sc": 0.03, "B": 0.0}, "lowest_empty_state_shares": {"O": 0.26, "Si": 0.01, "Hf": 0.01, "Sc": 0.7, "B": 0.01}, "threshold_shift_V": -0.999, "largest_force_left_eV_per_angstrom": 0.101, "dopants": {"B": {"effective_coordination_number": 2.96, "oxygen_bond_angstrom": 1.368, "share_of_its_oxygens_on_Si": 0.07, "share_of_its_oxygens_on_Hf": 0.43}, "Sc": {"effective_coordination_number": 4.18, "oxygen_bond_angstrom": 2.033, "share_of_its_oxygens_on_Si": 0.32, "share_of_its_oxygens_on_Hf": 0.32}}, "Si_O_Si_bridges": 45, "oxygens_on_one_Si": 6, "O_O_bonds": 0}, "structure_from_the_learned_potentials": {"cell_angstrom": [10.5, 10.5, 30.0], "elements": "O Si O Si O O O Si Si Si Si O O O O O O O Si O O O O O O O O Si Si O O O Si Si Si Si O O O O O Si O Si Si O O Si O O O Si Si Si O O Si O O O O O O O O O O Si Si O O Si O O O Hf Hf O O O O Hf Hf O O Hf O O O Hf Hf O Hf O O O O O O Hf Hf Hf O Hf Hf O O O O O O O O O Hf Hf Hf O O O O Hf Hf O O O Hf O O Hf O Hf Hf O Hf O O O O Hf O O O O O O Sc O O O Sc O O O B O O O O B O B B O O O B Sc B O Sc O Sc Sc", "tags": "000111001000100001110011001000101100001100001110000111111100111110111110122111221122221221111121112222111211111111122221222222111121212122122222111111111111111111111111111111", "positions_angstrom": [[5.39, 8.342, 5.92], [2.246, 3.444, 6.003], [2.34, 6.485, 7.987], [2.119, 8.746, 11.712], [8.809, 4.669, 10.744], [5.896, 9.842, 12.566], [1.194, 2.421, 5.286], [0.856, 8.887, 6.502], [7.337, 4.418, 10.089], [4.861, 2.137, 6.618], [2.404, 6.354, 6.358], [0.125, 1.775, 7.611], [9.939, 10.119, 10.302], [1.341, 10.381, 6.064], [5.27, 7.155, 8.235], [6.27, 3.005, 6.63], [5.158, 4.375, 8.478], [3.746, 3.249, 10.588], [0.535, 3.238, 12.496], [5.766, 7.135, 12.765], [3.773, 2.955, 5.711], [7.704, 4.504, 8.514], [10.034, 7.79, 15.084], [3.445, 5.187, 12.548], [3.962, 6.274, 5.99], [1.108, 8.76, 8.099], [2.355, 8.102, 10.241], [6.443, 4.4, 7.483], [5.823, 9.786, 6.533], [7.312, 9.922, 5.944], [7.485, 0.276, 10.626], [1.628, 7.661, 5.763], [6.907, 6.028, 12.357], [6.273, 2.995, 13.368], [0.986, 2.712, 8.591], [5.941, 8.342, 9.091], [6.418, 5.698, 6.49], [5.719, 9.681, 8.162], [1.647, 10.289, 11.608], [1.075, 7.866, 12.604], [4.353, 1.982, 8.169], [0.433, 1.247, 6.107], [5.031, 0.62, 6.06], [8.786, 10.09, 6.497], [0.566, 0.72, 10.814], [5.168, 8.417, 10.487], [3.543, 8.533, 12.493], [1.553, 7.498, 9.001], [9.752, 8.802, 6.234], [9.444, 0.815, 5.645], [1.853, 4.984, 5.668], [3.503, 3.632, 12.203], [10.341, 5.061, 10.299], [5.141, 8.483, 12.101], [10.433, 1.891, 11.768], [2.13, 2.92, 12.816], [7.29, 0.169, 12.26], [6.351, 3.064, 10.203], [0.121, 3.906, 9.238], [8.699, 10.322, 8.112], [7.585, 8.448, 9.47], [6.544, 5.656, 10.796], [4.721, 2.887, 13.011], [0.329, 6.523, 9.702], [1.403, 1.604, 9.721], [2.088, 3.343, 7.602], [0.663, 4.637, 11.633], [8.425, 9.892, 9.633], [4.847, 3.067, 9.401], [6.853, 4.513, 13.087], [7.112, 1.719, 12.811], [5.295, 6.881, 6.633], [7.379, 0.46, 17.278], [7.809, 0.471, 24.71], [7.481, 9.221, 22.897], [4.691, 5.772, 20.599], [7.263, 4.155, 19.218], [0.852, 7.364, 21.03], [10.25, 0.476, 24.659], [4.952, 9.227, 22.701], [3.303, 5.772, 19.111], [1.882, 0.255, 19.178], [1.118, 3.971, 23.186], [2.558, 3.969, 24.712], [4.999, 7.475, 24.659], [8.955, 5.721, 24.286], [8.84, 3.807, 20.515], [7.809, 3.971, 24.714], [2.232, 2.221, 22.898], [10.102, 2.18, 20.564], [7.492, 0.564, 19.406], [3.605, 0.688, 20.442], [7.442, 7.419, 19.443], [6.613, 2.901, 14.998], [2.559, 0.47, 24.712], [8.327, 6.704, 12.691], [1.225, 2.266, 19.323], [0.832, 0.368, 21.014], [7.481, 2.222, 22.898], [3.703, 5.72, 24.287], [3.704, 9.219, 24.286], [6.368, 3.972, 23.187], [0.837, 4.082, 21.033], [9.976, 5.676, 20.545], [9.869, 9.207, 20.662], [2.231, 9.221, 22.897], [6.051, 5.809, 19.056], [6.127, 7.538, 21.014], [2.097, 7.381, 17.182], [3.56, 3.952, 20.874], [3.882, 2.863, 18.661], [6.117, 4.093, 21.001], [0.645, 9.075, 19.137], [8.823, 7.414, 20.914], [4.8, 2.304, 20.552], [1.118, 0.471, 23.186], [8.955, 2.221, 24.287], [10.25, 3.976, 24.656], [10.204, 2.228, 22.702], [8.815, 0.526, 20.965], [7.81, 7.471, 24.711], [1.119, 7.471, 23.184], [8.954, 9.221, 24.286], [2.559, 7.469, 24.71], [10.203, 9.23, 22.7], [10.202, 5.73, 22.7], [4.616, 9.285, 20.556], [3.182, 9.201, 19.092], [6.08, 0.36, 20.974], [2.16, 4.073, 19.367], [2.231, 5.719, 22.897], [2.122, 7.465, 19.364], [6.368, 7.471, 23.186], [6.378, 2.273, 19.242], [6.368, 0.47, 23.185], [1.454, 5.485, 15.004], [7.481, 5.72, 22.9], [10.25, 7.476, 24.656], [3.586, 7.524, 20.881], [3.704, 2.22, 24.288], [4.954, 2.226, 22.703], [4.999, 3.975, 24.658], [5.0, 0.472, 24.658], [4.952, 5.729, 22.702], [8.378, 9.224, 19.185], [8.708, 9.504, 16.081], [1.058, 3.625, 15.537], [7.124, 3.776, 17.058], [9.139, 1.671, 18.782], [8.512, 9.82, 12.89], [9.538, 8.153, 13.158], [6.466, 8.842, 16.54], [0.769, 5.713, 18.911], [8.54, 5.757, 19.062], [3.267, 7.589, 16.455], [5.816, 8.95, 18.808], [1.228, 0.464, 17.339], [9.895, 2.055, 15.818], [4.775, 3.26, 16.444], [9.26, 8.207, 16.134], [10.039, 4.55, 16.45], [7.453, 9.784, 16.659], [6.121, 3.313, 16.265], [2.483, 3.696, 17.06], [9.186, 7.43, 17.21], [3.361, 7.473, 15.134], [5.484, 8.606, 17.486], [8.732, 3.498, 15.452], [3.748, 3.258, 17.364], [10.214, 3.546, 13.838], [9.834, 0.676, 17.117], [4.388, 7.904, 17.223], [0.369, 6.353, 16.647], [2.483, 6.513, 13.695]]}, "structure_after_r2SCAN": {"cell_angstrom": [10.5, 10.5, 30.0], "elements": "O Si O Si O O O Si Si Si Si O O O O O O O Si O O O O O O O O Si Si O O O Si Si Si Si O O O O O Si O Si Si O O Si O O O Si Si Si O O Si O O O O O O O O O O Si Si O O Si O O O Hf Hf O O O O Hf Hf O O Hf O O O Hf Hf O Hf O O O O O O Hf Hf Hf O Hf Hf O O O O O O O O O Hf Hf Hf O O O O Hf Hf O O O Hf O O Hf O Hf Hf O Hf O O O O Hf O O O O O O Sc O O O Sc O O O B O O O O B O B B O O O B Sc B O Sc O Sc Sc", "tags": "000111001000100001110011001000101100001100001110000111111100111110111110122111221122221221111121112222111211111111122221222222111121212122122222111111111111111111111111111111", "positions_angstrom": [[5.39, 8.342, 5.92], [2.246, 3.444, 6.003], [2.34, 6.485, 7.987], [2.142, 8.748, 11.703], [8.82, 4.656, 10.749], [5.934, 9.856, 12.567], [1.194, 2.421, 5.286], [0.856, 8.887, 6.502], [7.347, 4.433, 10.086], [4.861, 2.137, 6.618], [2.404, 6.354, 6.358], [0.125, 1.775, 7.611], [9.951, 10.101, 10.287], [1.341, 10.381, 6.064], [5.27, 7.155, 8.235], [6.27, 3.005, 6.63], [5.158, 4.375, 8.478], [3.757, 3.207, 10.586], [0.572, 3.212, 12.481], [5.768, 7.15, 12.732], [3.773, 2.955, 5.711], [7.704, 4.504, 8.514], [10.152, 7.51, 14.989], [3.473, 5.151, 12.5], [3.962, 6.274, 5.99], [1.108, 8.76, 8.099], [2.369, 8.095, 10.233], [6.443, 4.4, 7.483], [5.823, 9.786, 6.533], [7.312, 9.922, 5.944], [7.487, 0.25, 10.591], [1.628, 7.661, 5.763], [6.91, 6.068, 12.287], [6.359, 3.012, 13.279], [0.986, 2.712, 8.591], [5.941, 8.342, 9.091], [6.418, 5.698, 6.49], [5.719, 9.681, 8.162], [1.656, 10.286, 11.591], [1.095, 7.857, 12.576], [4.353, 1.982, 8.169], [0.433, 1.247, 6.107], [5.031, 0.62, 6.06], [8.786, 10.09, 6.497], [0.578, 0.705, 10.79], [5.18, 8.451, 10.483], [3.566, 8.601, 12.474], [1.553, 7.498, 9.001], [9.752, 8.802, 6.234], [9.444, 0.815, 5.645], [1.853, 4.984, 5.668], [3.553, 3.594, 12.201], [10.35, 5.058, 10.307], [5.156, 8.513, 12.098], [10.456, 1.883, 11.742], [2.168, 2.891, 12.827], [7.326, 0.165, 12.226], [6.353, 3.086, 10.211], [0.121, 3.906, 9.238], [8.699, 10.322, 8.112], [7.594, 8.425, 9.446], [6.574, 5.724, 10.712], [4.781, 2.868, 13.011], [0.334, 6.522, 9.707], [1.418, 1.592, 9.701], [2.088, 3.343, 7.602], [0.688, 4.621, 11.632], [8.435, 9.864, 9.621], [4.858, 3.062, 9.399], [6.843, 4.542, 12.952], [7.172, 1.732, 12.7], [5.295, 6.881, 6.633], [7.613, 0.284, 17.122], [8.149, 0.228, 24.547], [7.821, 8.978, 22.733], [5.026, 5.542, 20.437], [7.586, 3.908, 19.111], [1.184, 7.13, 20.865], [10.59, 0.233, 24.496], [5.292, 8.985, 22.537], [3.614, 5.538, 18.965], [2.229, 0.025, 19.031], [1.458, 3.728, 23.022], [2.898, 3.727, 24.549], [5.339, 7.233, 24.495], [9.294, 5.479, 24.122], [9.176, 3.541, 20.378], [8.149, 3.728, 24.551], [2.571, 1.978, 22.734], [10.443, 1.935, 20.408], [7.826, 0.341, 19.249], [3.952, 0.438, 20.292], [7.796, 7.171, 19.222], [6.838, 2.896, 14.863], [2.899, 0.228, 24.548], [8.333, 6.754, 12.601], [1.569, 2.025, 19.188], [1.169, 0.123, 20.853], [7.821, 1.98, 22.735], [4.043, 5.478, 24.123], [4.044, 8.977, 24.122], [6.708, 3.73, 23.024], [1.173, 3.856, 20.874], [10.297, 5.435, 20.406], [10.184, 8.984, 20.503], [2.571, 8.978, 22.734], [6.381, 5.558, 18.897], [6.47, 7.306, 20.833], [2.301, 7.171, 17.057], [3.894, 3.708, 20.71], [4.18, 2.593, 18.5], [6.445, 3.862, 20.856], [0.947, 8.864, 18.962], [9.155, 7.184, 20.713], [5.115, 2.059, 20.399], [1.458, 0.229, 23.023], [9.295, 1.979, 24.124], [10.59, 3.734, 24.492], [10.544, 1.986, 22.538], [9.144, 0.309, 20.81], [8.149, 7.228, 24.548], [1.459, 7.229, 23.02], [9.294, 8.978, 24.123], [2.898, 7.227, 24.546], [10.543, 8.988, 22.537], [10.542, 5.487, 22.537], [4.975, 9.02, 20.391], [3.513, 8.962, 18.944], [6.424, 0.087, 20.803], [2.476, 3.838, 19.224], [2.571, 5.477, 22.734], [2.452, 7.237, 19.217], [6.708, 7.229, 23.022], [6.708, 2.037, 19.121], [6.708, 0.228, 23.022], [1.595, 5.299, 15.0], [7.821, 5.478, 22.736], [10.59, 7.234, 24.493], [3.92, 7.285, 20.728], [4.044, 1.978, 24.124], [5.293, 1.984, 22.54], [5.339, 3.733, 24.495], [5.34, 0.23, 24.494], [5.292, 5.487, 22.539], [8.687, 9.011, 19.02], [8.892, 9.26, 15.937], [1.29, 3.38, 15.458], [7.382, 3.547, 16.977], [9.512, 1.392, 18.599], [8.559, 9.838, 12.862], [9.568, 8.144, 13.139], [6.59, 8.752, 16.292], [1.065, 5.491, 18.75], [8.878, 5.482, 18.928], [3.45, 7.397, 16.31], [6.11, 8.631, 18.597], [1.594, 0.245, 17.181], [10.264, 1.769, 15.666], [5.023, 3.147, 16.31], [9.362, 7.934, 16.018], [10.28, 4.24, 16.461], [7.634, 9.626, 16.474], [6.362, 3.201, 16.154], [2.736, 3.463, 16.946], [9.202, 7.153, 17.089], [3.479, 7.364, 14.979], [5.703, 8.368, 17.281], [8.978, 3.174, 15.463], [4.012, 3.044, 17.23], [10.259, 3.495, 13.824], [10.202, 0.367, 16.97], [4.614, 7.633, 17.047], [0.524, 6.076, 16.648], [2.453, 6.42, 13.651]]}, "run_times": ["melt and quench of 2 cells with the learned potential PET-MAD, 64 runs (174 atoms): 3,039 to 5,379 s each on 4 vCPUs (AMD EPYC).", "r²SCAN relaxation, 127 runs (174 atoms): 98 to 826 s each on 16 vCPUs (AMD EPYC, Intel Xeon).", "HSE06 single point, 4 runs (174 atoms): 584 to 919 s each on 16 vCPUs (AMD EPYC, Intel Xeon)."]}